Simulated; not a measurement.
{"property": "binding of a point defect to a dislocation", "host": "Si", "host_structure": "diamond-cubic", "dislocation": "90° Shockley partial", "burgers_vector": "1/6⟨112⟩, 2.22 Å long", "line": "⟨110⟩", "glide_plane": "{111}", "form": "glide set, with the double-period reconstruction", "defect": "interstitial Ag", "series": ["Interstitials at the 90° Shockley partial (double period) in Si, by defect", "Interstitial Ag at the dislocations of Si, by dislocation", "Interstitial Ag at the 90° Shockley partial (double period) in diamond-cubic elements, by host"], "definition": "The defect's energy in the perfect crystal less that at its best place found at the core, each over the same cell without it, so that a positive value means attraction. The defect is defined by the atoms added and removed, and may take any shape. The main value has the Fermi level at the middle of each method's own gap, and on each side the charge that HSE06 makes stable there, among those found. The cores' own bands keep their filling.", "cell": "A periodic cell of 576 atoms, 15.4 Å long along the line, has two straight dislocations of opposite sign, joined by a ribbon of intrinsic stacking fault. Each lies 19 Å from the nearest other, and the cell was strained to cancel its mean stress, except along the line. One dislocation takes the defect.", "method": "Plane-wave PAW DFT in our DFT code, at 0 K, with no vibrations or spin–orbit coupling. Every run has a cutoff of 330 eV (the middle of its fade, and below the program's default for many elements) and Gaussian smearing of 0.01 eV. r²SCAN relaxed the structures, at its own lattice. The values in HSE06 and a dielectric-dependent r²SCAN hybrid (8.5% exact exchange, which is 1/ε∞ in r²SCAN) are single points on those. Each supercell's energy follows our DFT code's search for lower electronic states, magnetic ones included. The reference is a perfect supercell of 576 atoms with the same length along the line. Forces are under 0.02 eV/Å, at the k-point (¼, ¼, ¼). Charged cells have Kumagai and Oba's correction, with r²SCAN's static permittivity (a mean of 11.7), and the two cells are aligned by the potential at the atoms farthest from the cores. A charge counts only where our own test finds its carriers bound to the defect, and not spread through the cell or along a core. A carrier that only a hybrid's own relaxation would trap is missed.", "search": "At the core the learned potential PET-MAD made 96 relaxations, from unlike hollows and other places and from random leaps. At each charge of the main search another learned potential relaxed 76 starts. In 152 more in all, the interstitial had changed places with a near atom. DFT relaxed 15 structures: the lowest of those, and at other charges its own lowest. The perfect crystal was searched likewise, with 3 in DFT.", "known_errors": "This kind of calculation missed its small check against measurements. In Si, r²SCAN binds neutral O 44% and neutral B 90% more strongly than measured, and neutral Au 53% more weakly, though measurements average over sites. A weaker check of sites, mostly against images of nitride alloys, passed with 9 of 10: in eight cases in GaN, AlN and diamond (four from one experiment) r²SCAN puts the solute on the observed side of the core, as its size alone would, and in GaN it picks the dislocation that gathers more Al, but not the one that gathers more Mg. Binding energies in other hosts, and the charge levels, are unchecked. In 15 repeats, a cell with 1.8 times the atoms changed r²SCAN's binding by 0.025 eV (3%) on average, and by up to 0.08 eV (20%) for a charged dopant in GaAs. In 5, a longer line changed it by 0.016 eV (1%) on average. In 29 random cases, two searches from different seeds, one twice as wide and neither with exchanges of atoms, gave main values within 0.05 eV in 25. For a vacancy and an interstitial in SiC they differed by 0.6 and 0.7 eV (19 and 66%). In 6 cases the energy at some charge differed by over 0.1 eV, so the other charges and the levels are less sure. On 67 bindings in 14 semiconductors, r²SCAN in VASP differed by 0.024 eV (2%) on average, and at most by 0.18 eV (43%), for Cu in InP. That leaves out five in which VASP ended in another spin state, and those in which it gave no value. In 58 tests of r²SCAN, PBEsol and RPBE on small cells, these settings gave forces within 0.5% of those at 600 eV with the default cores.", "charge": {"at_the_core": 1, "in_the_perfect_crystal": 1}, "binding_energy_eV": {"r²SCAN": 1.01, "HSE06": 1.0, "dielectric-dependent r²SCAN hybrid": 1.01}, "agreement": "All find attraction. They span 0.01 eV, or 1% of their mean size.", "by_charge": {"+3": {"r²SCAN at the core": "leaves holes in a band", "r²SCAN in the perfect crystal": "not calculated"}, "+1": {"r²SCAN at the core": "6 Si at 2.50–2.82 Å, 0.0 μB", "r²SCAN in the perfect crystal": "10 Si at 2.50–2.79 Å, 0.0 μB", "binding_eV": {"r²SCAN": 1.01, "HSE06": 1.0}}, "0": {"r²SCAN at the core": "9 Si at 2.56–3.09 Å, 1.0 μB", "r²SCAN in the perfect crystal": "leaves electrons in a band"}, "−1": {"r²SCAN at the core": "9 Si at 2.54–3.10 Å, 0.0 μB, but not stable while the clean core is neutral, so the core itself may hold these carriers", "r²SCAN in the perfect crystal": "not calculated"}, "−3": {"r²SCAN at the core": "leaves electrons in a band", "r²SCAN in the perfect crystal": "not calculated"}}, "charge_levels": {"about": "Transitions between the charges that count, in eV above the perfect crystal's valence edge, so with no shallow, hydrogen-like ones. HSE06 has only the charges that r²SCAN makes stable in or near its gap, at the core or in the crystal. The core's are given only within the window in which the clean core stays neutral, as judged by the clean array's bands and by opening a bond to trap two carriers.", "r²SCAN": {"crystal's_gap": 0.77, "in_the_perfect_crystal": "none found", "window": [0.07, 0.59], "at_the_core": "none found", "binding_eV_with_the_Fermi_level_at_the_window's_ends": [1.01, 1.01]}, "HSE06": {"crystal's_gap": 1.15, "in_the_perfect_crystal": "none found", "window": [0.09, 0.97], "at_the_core": {"+1/0": 0.89}, "binding_eV_with_the_Fermi_level_at_the_window's_ends": [1.0, 1.07]}}, "by_place": {"about": "r²SCAN's binding at each unlike place that it relaxed, with the charge +1 there and in the perfect crystal.", "columns": ["x from the core's middle (Å)", "y", "the clean site's volume (% over the crystal's)", "nearest atoms", "binding (eV)"], "rows": [[1.4, 0.3, 1.7, "6 Si at 2.50–2.82 Å", 1.01], [-1.4, 0.8, 3.1, "9 Si at 2.52–3.01 Å", 0.98], [1.5, 1.8, 3.4, "7 Si at 2.45–2.98 Å", 0.6]]}, "structures_in_r²SCAN": {"about": "Of the main states. Atoms are given in Å from the guest, with z along the line, and at the core y normal to {111}. The crystal's nearest neighbours are 2.36 Å apart. An interstitial's clean site is the six nearest atoms of the clean cell. A Löwdin charge depends on its basis, and suits only a comparison of the two places.", "clean_core": {"period_ang": 7.7, "in_7.70_ang_of_line": {"rings_of_3_4_5_or_7_atoms": {"5": 4, "7": 8}, "atoms_without_their_four_usual_neighbours": {}}, "shortest_and_longest_bonds_ang": {"Si–Si": [2.31, 2.46]}, "least_and_greatest_bond_angle_deg": [94, 134]}, "at_the_core": {"ang_from_the_core's_middle": 1.5, "side": "level with its middle", "clean_site's_Voronoi_volume_percent_over_the_crystal's": 1.7, "electron's_potential_energy_at_the_clean_site_over_the_far_atoms'_eV": -0.09, "nearest_atoms": "6 Si at 2.50–2.82 Å", "host_atoms_that_moved_over_0.3_bonds": 0, "Lowdin_charge_e": 0.78, "moment_added_to_the_cell_muB": 0.0, "charge_correction_eV": 0.06, "atoms": ["Ag 0.00 0.00 0.00", "Si 2.48 0.23 0.23", "Si -2.13 -0.83 1.10", "Si 1.44 -0.79 -1.93", "Si -2.19 0.20 -1.29", "Si 1.52 -0.58 2.26", "Si -0.73 0.20 2.72", "Si -0.82 -0.77 -2.93", "Si -1.57 2.51 -1.49", "Si 2.09 2.59 0.34", "Si -1.50 -3.05 0.54", "Si 0.81 3.24 -1.57", "Si -1.30 2.52 2.39", "Si 1.81 -3.07 -1.58", "Si -0.38 -3.83 -1.41", "Si 1.78 -2.95 2.28", "Si 0.93 3.35 2.29", "Si -2.62 3.26 0.48"]}, "in_the_perfect_crystal": {"nearest_atoms": "10 Si at 2.50–2.79 Å", "host_atoms_that_moved_over_0.3_bonds": 0, "Lowdin_charge_e": 0.88, "moment_added_to_the_cell_muB": 0.0, "charge_correction_eV": 0.06, "atoms": ["Ag 0.00 0.00 0.00", "Si 1.18 -0.84 -2.03", "Si 0.00 2.50 0.00", "Si -2.35 -0.83 0.00", "Si 1.18 -0.83 2.04", "Si 1.14 1.60 -1.96", "Si -1.13 -1.61 -1.96", "Si -2.27 1.60 0.00", "Si 1.14 1.60 1.97", "Si -1.13 -1.61 1.97", "Si 2.27 -1.61 0.00"]}}, "run_times": ["r²SCAN relaxation of the host alone in the dipole's cell, with a search for lower electronic states, in our DFT code (576 atoms): 339 s on 32 vCPUs (AMD EPYC).", "a search of a defect's sites and shapes, with the learned potential PET-MAD, 2 runs (576 atoms): 326 to 388 s each on 16 vCPUs (AMD EPYC).", "r²SCAN relaxation of the defect in the dipole's cell, with a search for lower electronic states, in our DFT code, 4 runs (577 atoms): 500 to 699 s each on 32 vCPUs (AMD EPYC, Intel Xeon).", "relaxations with a learned potential, and not DFT, 13 runs (577 atoms): 6 to 23 s each on one shared H100.", "r²SCAN relaxation of the defect in the dipole's cell, with a search for lower electronic states, in our DFT code, 11 runs (577 atoms): 34 to 52 s each on one H100.", "HSE06 single point of the defect in the dipole's cell, with a search for lower electronic states, in our DFT code, 3 runs (577 atoms): 51 to 64 s each on one H100.", "HSE06 single point of the host alone in the dipole's cell, with a search for lower electronic states, in our DFT code (576 atoms): 44 s on one H200.", "r²SCAN relaxation of carriers that the clean core traps, in the dipole's cell, with a search for lower electronic states, in our DFT code, 2 runs (576 atoms): 328 to 339 s each on 32 vCPUs (AMD EPYC).", "dielectric-dependent r²SCAN hybrid single point of the defect in the dipole's cell, with a search for lower electronic states, in our DFT code (577 atoms): 66 s on one H100.", "dielectric-dependent r²SCAN hybrid single point of the host alone in the dipole's cell, with a search for lower electronic states, in our DFT code (576 atoms): 54 s on one H200.", "r²SCAN relaxation of the host alone in the perfect supercell, with a search for lower electronic states, in our DFT code (576 atoms): 321 s on 32 vCPUs (AMD EPYC).", "r²SCAN relaxation of the defect in the perfect supercell, with a search for lower electronic states, in our DFT code, 3 runs (577 atoms): 418 to 653 s each on 32 vCPUs (AMD EPYC).", "HSE06 single point of the defect in the perfect supercell, with a search for lower electronic states, in our DFT code (577 atoms): 51 s on one H200.", "HSE06 single point of the host alone in the perfect supercell, with a search for lower electronic states, in our DFT code (576 atoms): 47 s on one H100.", "dielectric-dependent r²SCAN hybrid single point of the defect in the perfect supercell, with a search for lower electronic states, in our DFT code (577 atoms): 65 s on one H200.", "dielectric-dependent r²SCAN hybrid single point of the host alone in the perfect supercell, with a search for lower electronic states, in our DFT code (576 atoms): 56 s on one H200."]}